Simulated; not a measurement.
{"formula": "CrCoAl5", "space_group": "P4/mmm", "property": "magnetic ground state among collinear orders", "method": {"name": "r²SCAN", "program": "dft", "known_error": "On metals of V to Ni other than oxides and halides in our tests, it told rightly whether a magnet has a net moment or is an antiferromagnet in 82 of 96, made strong magnets' net moments 14% too large on average, and gave moments to 13 of 22 that have no magnetic order. Its competing phases and elements may have used any of our builds. Put on one zero, their energies agreed within 0.13 meV per atom in nine of ten, but about one magnetic run in fifty ended in another state."}, "notes": ["The moments are spins alone, and a site's is that within a sphere whose radius is about 0.4 of its atom's shortest bond.", "A label such as Al1 counts that element's sites, in the structure's order.", "The polarisation is averaged over about 0.1 eV.", "Moments that are too large can reverse the polarisation's sign, as they do in iron.", "r²SCAN puts the magnetic metals Cr, Fe and Co too low in energy beside many of their compounds, so one that has been made can seem unstable, most of all where that element is among its competing phases.", "In our tests r²SCAN made most magnetic metals' net moments too large, a few by over half. A weak moment can be several times too large, and even a large one may not be real."], "caution": "Some of these results are doubtful; see the notes after them.", "structure": {"cell": {"a": 4.046, "c": 6.332}, "sites": [["Cr", "1a", 0, 0, 0], ["Co", "1b", 0, 0, 0.5], ["Al", "1c", 0.5, 0.5, 0], ["Al", "4i", 0, 0.5, 0.2946]], "relaxed_in": "r²SCAN", "starting_structure": "a calculated one from the Alexandria database"}, "values": {"magnetic_order": "ferromagnetic", "kind_of_order_is_decided_in_this_method": true, "net_moment_μB_per_formula_unit": 3.39, "magnetisation_T": 0.38, "site_moments_μB": {"Cr": 3.16, "Co": 0.36, "Al1": -0.05, "Al2": -0.04}, "spin_polarisation_at_fermi_level_percent": 2, "list_of_orders": [{"order": "parallel spins", "energy_meV_per_magnetic_atom": 0}, {"order": "spins opposed in none of the Cr–Cr pairs at 4.05 Å and all at 6.32 Å", "energy_meV_per_magnetic_atom": 30}, {"order": "spins opposed in all of the Cr–Cr pairs at 4.05 Å and none at 6.32 Å", "energy_meV_per_magnetic_atom": 112}, {"order": "spins opposed in all of the Cr–Cr pairs at 4.05 Å and all at 6.32 Å", "energy_meV_per_magnetic_atom": 240}]}, "ground_state": {"method": "r²SCAN", "program": "dft", "energy_above_hull_meV_per_atom": 53}, "notes_on_the_results": {"notes": ["By their coarse meshes of k-points, the list's energies can be several meV off.", "This is the lowest state found from 11 collinear starts. The list's distances and energies, per Cr, are from rougher runs with fewer k-points, on the structure relaxed from parallel spins. With the two compared states relaxed and with the full k-points, the best other state lies 30 meV per Cr higher. The list leaves out further states, from +303 up."]}}